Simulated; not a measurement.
{"series": "recombinative desorption, as the site changes (reaction: Cl* + H* → HCl(g); crystal: Si; face: (001)-2×1; cover of the other sites: none; site's atoms: Si and Ge)", "what_changes": "the site", "about": "These values are gathered from the members' own records, and the series may have further members that aren't given here. A pair of members is compared in the methods that have both. The methods disagree on it if two put it in opposite orders, each by more than any stated margin, and it's otherwise too close to tell if one is within that margin. Signs are counted likewise. A percentage is null where the mean size is within the margin. Agreement between methods doesn't show that they're right.", "quantities": [{"quantity": "the largest rise on the whole way from the reactants to the products, any desorption included, in eV", "methods_and_checks": ["Plane-wave PAW DFT on slabs in the DFT code, with no zero-point terms. A learned potential proposed the structures, r²SCAN+rVV10 converged them, and any other method is a single point on those. This sort of step missed our check against measurements. Against 6 measured barriers to the desorption of H₂ from Si, Ge and diamond, and of HCl and HBr from Ge, with zero-point terms added and the lowest of our mechanisms for each, r²SCAN+rVV10 was off by 0.33 eV on average (15% of their mean size), and too high in 4. On the same structures the error was 0.34 eV (15%) in HSE06-D3(BJ), 0.43 eV (19%) in rev-vdW-DF2, 0.49 eV (21%) in RPBE. Of 8 differences over 0.3 eV between those cases, r²SCAN+rVV10 had the right sign in 8, and was off by 0.63 eV (39%) on average. Most of the references rest on desorption peaks with an assumed prefactor, and are uncertain by about 15%. The largest misses, on diamond, are each for one mechanism. RPBE has no dispersion term, so can put a state that dispersion binds, as it does a large adsorbed molecule, far too high. The methods' agreement is therefore also counted without it."], "members": [{"member": "at facing atoms of two dimer rows (Si–Cl and Ge–H)", "note": "Its own record lists a doubt.", "r²SCAN+rVV10": 2.29, "HSE06-D3(BJ)": 2.17, "rev-vdW-DF2": 1.77, "RPBE": 1.57}, {"member": "at neighbouring atoms of two dimers in one row (Si–Cl and Ge–H)", "note": "No path was found."}, {"member": "at the two atoms of one dimer (Si–Cl and Ge–H)", "note": "No saddle was found. Its own record lists a doubt.", "r²SCAN+rVV10": 2.49, "HSE06-D3(BJ)": 2.42, "rev-vdW-DF2": 2.16, "RPBE": 1.82}], "agreement": {"margin": 0.03, "all methods but RPBE": {"on_each_member's_sign": {"agree": 2, "disagree": 0}, "on_each_pair's_order": {"agree": 1, "disagree": 0}}, "all methods": {"on_each_member's_sign": {"agree": 2, "disagree": 0}, "on_each_pair's_order": {"agree": 1, "disagree": 0}}, "HSE06-D3(BJ) against r²SCAN+rVV10": {"on_each_member's_sign": {"agree": 2, "disagree": 0}, "on_each_pair's_order": {"agree": 1, "disagree": 0}, "mean_difference": -0.095, "mean_absolute_difference_as_percent_of_the_mean_size": 4.0, "mean_absolute_difference_in_changes_between_members_as_percent_of_their_mean_size": 25.0}, "rev-vdW-DF2 against r²SCAN+rVV10": {"on_each_member's_sign": {"agree": 2, "disagree": 0}, "on_each_pair's_order": {"agree": 1, "disagree": 0}, "mean_difference": -0.425, "mean_absolute_difference_as_percent_of_the_mean_size": 17.8, "mean_absolute_difference_in_changes_between_members_as_percent_of_their_mean_size": 95.0}, "RPBE against r²SCAN+rVV10": {"on_each_member's_sign": {"agree": 2, "disagree": 0}, "on_each_pair's_order": {"agree": 1, "disagree": 0}, "mean_difference": -0.695, "mean_absolute_difference_as_percent_of_the_mean_size": 29.1, "mean_absolute_difference_in_changes_between_members_as_percent_of_their_mean_size": 25.0}}}, {"quantity": "the reaction energy, in eV", "methods_and_checks": ["Plane-wave PAW DFT on slabs in the DFT code, with no zero-point terms. A learned potential proposed the structures, r²SCAN+rVV10 converged them, and any other method is a single point on those. This sort of step missed our check against measurements. Against 6 measured barriers to the desorption of H₂ from Si, Ge and diamond, and of HCl and HBr from Ge, with zero-point terms added and the lowest of our mechanisms for each, r²SCAN+rVV10 was off by 0.33 eV on average (15% of their mean size), and too high in 4. On the same structures the error was 0.34 eV (15%) in HSE06-D3(BJ), 0.43 eV (19%) in rev-vdW-DF2, 0.49 eV (21%) in RPBE. Of 8 differences over 0.3 eV between those cases, r²SCAN+rVV10 had the right sign in 8, and was off by 0.63 eV (39%) on average. Most of the references rest on desorption peaks with an assumed prefactor, and are uncertain by about 15%. The largest misses, on diamond, are each for one mechanism. RPBE has no dispersion term, so can put a state that dispersion binds, as it does a large adsorbed molecule, far too high. The methods' agreement is therefore also counted without it."], "members": [{"member": "at facing atoms of two dimer rows (Si–Cl and Ge–H)", "note": "Its own record lists a doubt.", "r²SCAN+rVV10": 2.29, "HSE06-D3(BJ)": 2.17, "rev-vdW-DF2": 1.77, "RPBE": 1.43}, {"member": "at neighbouring atoms of two dimers in one row (Si–Cl and Ge–H)", "r²SCAN+rVV10": 2.35, "HSE06-D3(BJ)": 2.24, "rev-vdW-DF2": 1.85, "RPBE": 1.51}, {"member": "at the two atoms of one dimer (Si–Cl and Ge–H)", "note": "Its own record lists a doubt.", "r²SCAN+rVV10": 2.49, "HSE06-D3(BJ)": 2.42, "rev-vdW-DF2": 2.16, "RPBE": 1.82}], "agreement": {"margin": 0.03, "all methods but RPBE": {"on_each_member's_sign": {"agree": 3, "disagree": 0}, "on_each_pair's_order": {"agree": 3, "disagree": 0}}, "all methods": {"on_each_member's_sign": {"agree": 3, "disagree": 0}, "on_each_pair's_order": {"agree": 3, "disagree": 0}}, "HSE06-D3(BJ) against r²SCAN+rVV10": {"on_each_member's_sign": {"agree": 3, "disagree": 0}, "on_each_pair's_order": {"agree": 3, "disagree": 0}, "mean_difference": -0.1, "mean_absolute_difference_as_percent_of_the_mean_size": 4.2, "mean_absolute_difference_in_changes_between_members_as_percent_of_their_mean_size": 25.0}, "rev-vdW-DF2 against r²SCAN+rVV10": {"on_each_member's_sign": {"agree": 3, "disagree": 0}, "on_each_pair's_order": {"agree": 3, "disagree": 0}, "mean_difference": -0.45, "mean_absolute_difference_as_percent_of_the_mean_size": 18.9, "mean_absolute_difference_in_changes_between_members_as_percent_of_their_mean_size": 95.0}, "RPBE against r²SCAN+rVV10": {"on_each_member's_sign": {"agree": 3, "disagree": 0}, "on_each_pair's_order": {"agree": 3, "disagree": 0}, "mean_difference": -0.79, "mean_absolute_difference_as_percent_of_the_mean_size": 33.2, "mean_absolute_difference_in_changes_between_members_as_percent_of_their_mean_size": 95.0}}}]}